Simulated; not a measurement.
{"formula": "Zr4Cu3As8", "space_group": "P-4m2", "property": "plasma frequency and Fermi velocity", "method": {"name": "r²SCAN", "program": "The DFT code and BoltzTraP2 26.3.1", "known_error": "In our tests on 28 metals, its plasma frequencies missed the measured ones by 13% in the median and were mostly too high, most of all in the magnets Fe and FeSn, at 1.7 and 2.6 times the measured."}, "notes": ["BoltzTraP2 interpolated the bands from 100 irreducible k-points. The sums over the Fermi surface are at 300 K, without spin–orbit coupling. The plasma frequency is Drude's, unscreened. All electrons are taken to have one mean free path λ, which isn't calculated. Correlations that make electrons heavier are left out."], "values": {"plasma_frequency_eV": 4.26, "rms_fermi_velocity_1e5_m_per_s": 6.17, "resistivity_times_mean_free_path_1e-16_ohm_m2": 18.4, "lowest_plasma_frequency_eV": 1.67, "highest_plasma_frequency_eV": 5.08, "resistivity_times_mean_free_path_along_best_axis_1e-16_ohm_m2": 13.0, "resistivity_times_mean_free_path_along_worst_axis_1e-16_ohm_m2": 114}, "structure": {"cell": {"a": 3.77, "c": 18.681}, "sites": [["Zr", "2g", 0, 0.5, 0.1426], ["Zr", "2g", 0, 0.5, 0.6307], ["Cu", "1a", 0, 0, 0], ["Cu", "1b", 0.5, 0.5, 0], ["Cu", "1c", 0.5, 0.5, 0.5], ["As", "2e", 0, 0, 0.2555], ["As", "2f", 0.5, 0.5, 0.2549], ["As", "2g", 0, 0.5, 0.4211], ["As", "2g", 0, 0.5, 0.9112]], "relaxed_in": "r²SCAN", "starting_structure": "a calculated one, made by putting other elements into a structure from the Materials Project or the Crystallography Open Database and relaxing it with the learned potential PET-OMat"}, "ground_state": {"method": "r²SCAN", "program": "dft", "energy_above_hull_meV_per_atom": 32, "magnetic_order": "none"}, "notes_on_the_results": {"notes": ["The plasma frequency is 5.08 eV in the ab plane and 1.67 along c, with a root mean square of 4.26. On their own k-mesh, these sums have 0.32 states per eV and atom at the Fermi level.", "The resistivity times λ is 13.0 × 10⁻¹⁶ Ω m² in the ab plane and 114 along c, with a harmonic mean of 18.4."]}, "run_times": {"this_property": ["r²SCAN single point with band energies, 3 runs (15 atoms, 256 k-points): from 16 s (bands at 44 k-points) to 56 s (bands at 320 k-points) on 16 vCPUs, summing to 95 s.", "BoltzTraP2, band interpolation and Boltzmann transport, 2 runs (15 atoms): 5 s (5 bands, 44 irreducible k-points) and 5 s (6 bands, 100 irreducible k-points) on 4 vCPUs (Intel Xeon).", "Together these used 26 vCPU-minutes."]}}